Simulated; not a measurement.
{"formula": "Y2Rh5Zn2Sb", "space_group": "P4/mbm", "property": "Bader charges", "method": {"name": "r²SCAN, with Bader's analysis of the density", "program": "our DFT code", "known_error": "In our tests on over 100 crystals, our DFT code's and VASP's mean charges of an element differed by 0.01 e in the median, and by about 0.3 e at most, in perchlorates, where our DFT code's match a calculation with all the electrons."}, "notes": ["Sites are numbered by element in the order of the structure's list, and are given only where an element's atoms differ by 0.05 e or more.", "A Bader charge is not an oxidation state: in a salt it's usually smaller, and in an alloy it also counts how the atoms share the space.", "Our own script averages the atoms' charges, and gives any maximum of the density on a bond between two like atoms of a non-metal or metalloid to those atoms.", "Electrons between the atoms, as in an electride, count as an atom's unless the density has a maximum there.", "The values leave out spin–orbit coupling."], "values": {"mean_charges_e": {"Y": 1.75, "Rh": -0.78, "Zn": 0.06, "Sb": 0.26}, "charges_of_unlike_sites_e": {"Rh1": -0.86, "Rh2": -0.75}, "mean_basin_volumes_Å3": {"Y": 14.2, "Rh": 19.3, "Zn": 11.8, "Sb": 19.4}}, "structure": {"cell": {"a": 9.635, "c": 3.618}, "sites": [["Y", "4g", 0.1737, 0.6737, 0], ["Rh", "2c", 0, 0.5, 0.5], ["Rh", "8j", 0.0681, 0.2056, 0.5], ["Zn", "4g", 0.3765, 0.8765, 0], ["Sb", "2a", 0, 0, 0]], "relaxed_in": "r²SCAN", "starting_structure": "a calculated one from the Alexandria database"}, "ground_state": {"method": "r²SCAN", "program": "our DFT code", "energy_above_hull_meV_per_atom": 20, "magnetic_order": "none"}, "run_times": {"this_property": ["Our DFT code, r²SCAN single point with Bader charges (20 atoms, 252 k-points): 22 s on 16 vCPUs (Intel Xeon)."]}}